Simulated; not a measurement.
{"formula": "Pb4Zr3TiO12", "space_group": "P1", "property": "lattice thermal conductivity", "of": {"temperature_K": 300}, "method": {"name": "the phonons' Boltzmann equation with three-phonon, four-phonon and isotope scattering, and wave-like tunnelling between branches, on forces from r²SCAN", "program": "The DFT code, phono3py 4.13 and FourPhonon 1.3, with our own scripts for the force constants", "known_error": "In our tests near 300 K, some in PBEsol, crystals that were too anharmonic for this method or had imaginary modes came out at 0.3 to 4 times the measured value."}, "notes": ["Zr and Ti are ordered here on sites with like surroundings, over which a real sample may mix them at random. The conductivity is the ordered model's. Scattering by disorder is left out, so the disordered alloy's may be several times lower, above all where it mixes unlike masses.", "An element's sites are numbered in the order in which the structure lists them.", "Wavevectors q are in the reciprocal axes of the conventional cell.", "The vibrations are calculated without spin–orbit coupling, which can shift them with such heavy atoms.", "The remaining notes are on the crystal's structure and ground state.", "In a wide-gap oxide of Ti, V, Nb, Ta, Mo or W, the gap in r²SCAN is typically 0 to 15% below the measured edge of absorption, by our tests.", "With spin–orbit coupling a gap in r²SCAN is usually too narrow, so it needn't be nearer the real one than the gap without."], "caution": "Some of these results are doubtful; see the notes after them.", "structure": {"cell": {"a": 5.81, "b": 5.876, "c": 10.075, "alpha": 73.4, "beta": 90.15, "gamma": 60.12}, "sites": [["Pb", "1a", 0, 0, 0], ["Pb", "1a", 0.2376, 0.5019, 0.7444], ["Pb", "1a", 0.4798, 0.0087, 0.476], ["Pb", "1a", 0.7277, 0.5178, 0.2364], ["Zr", "1a", 0.1369, 0.6946, 0.3721], ["Zr", "1a", 0.6442, 0.6903, 0.8777], ["Zr", "1a", 0.892, 0.1885, 0.6255], ["Ti", "1a", 0.3901, 0.1994, 0.1219], ["O", "1a", 0.0122, 0.8871, 0.5159], ["O", "1a", 0.0321, 0.3847, 0.0228], ["O", "1a", 0.0361, 0.3901, 0.4848], ["O", "1a", 0.2971, 0.8864, 0.7402], ["O", "1a", 0.3059, 0.9024, 0.2602], ["O", "1a", 0.3111, 0.3876, 0.2541], ["O", "1a", 0.5038, 0.9061, 0.0148], ["O", "1a", 0.5144, 0.39, 0.5116], ["O", "1a", 0.5263, 0.3901, -0.0004], ["O", "1a", 0.7748, 0.9036, 0.2382], ["O", "1a", 0.8227, 0.8853, 0.7706], ["O", "1a", 0.82, 0.3858, 0.7708]], "relaxed_in": "r²SCAN", "starting_structure": "a calculated one from the Materials Project"}, "values": {"conductivity_W_per_m_K": null}, "ground_state": {"method": "r²SCAN", "program": "dft", "energy_above_hull_meV_per_atom": 35, "magnetic_order": "none"}, "notes_on_the_results": {"notes": ["The conductivity isn't settled, since at 300 K the calculated widths of its phonons are on average 10.6% of their frequencies, and we trust this perturbation theory only up to 8%. The fitted force constants give no imaginary phonon.", "The solution itself came to 1.09 W/(m K), as a mean over directions. That and the figures below may be far off, and count as no values. In our tests, crystals that were too anharmonic mostly came out at 0.4 to 0.9 times their measured conductivities, but CuI at 4 times. The force constants were fitted to the forces in 296 randomly displaced supercells, with Born charges found by perturbation theory with r²SCAN.", "By direction, the solution came to 1.15 W/(m K) along a, 1.00 along b and 1.14 along c, and its principal values are 0.98, 1.12 and 1.17. The lowest lies 14° from the normal to a and c.", "The heat capacity is 2.45 MJ/(m³ K). In displacements as large as classical thermal motion's, the cubic forces are 15% of the harmonic ones. The strongest bonds set that figure, which says little of a loosely held atom. Over all the modes, most of which carry little heat, the phonons' widths are on average 10.6% of their frequencies. Four-phonon collisions make 26% of the scattering of those that carry the heat.", "Half of the heat is carried by phonons below 99 cm⁻¹, and nine tenths below 402, in a spectrum that reaches 797. Half is carried by free paths of over 0.67 nm, in modes that hold 6.3% of the heat capacity. Half is carried by phonons that are faster than 1.8 km/s, and half by those that live longer than 0.45 ps. These medians follow whichever modes still carry the heat, so more scattering can raise them.", "By frequency, in steps of 50 cm⁻¹ from zero, the shares of the heat are 38, 12, 13, 11, 7, 4, 2, 2 and 7%, with 3% above 450. By branch, counted from the lowest at each wavevector, the first 6 carry 12, 16, 2, 7, 1 and 1%, and the other 54 together 60%.", "These are the 8 modes with the largest shares of the heat on this mesh of 405 wavevectors, each with its number of equivalent wavevectors, its frequency, speed and lifetime, and their joint share: branch 2 at q = (0, 0, 1/5), ×2, 20 cm⁻¹, 2.6 km/s, 14 ps, 3.1%; branch 4 at q = (0, 1/9, 0), ×2, 37 cm⁻¹, 4.1 km/s, 5.1 ps, 2.9%; branch 2 at q = (1/9, 1/9, 0), ×2, 21 cm⁻¹, 2.5 km/s, 11 ps, 2.5%; branch 1 at q = (1/9, 0, 0), ×2, 18 cm⁻¹, 3.0 km/s, 6.9 ps, 2.1%; branch 2 at q = (1/9, 0, 0), ×2, 20 cm⁻¹, 2.5 km/s, 9.3 ps, 2.1%; branch 1 at q = (1/9, 1/9, 0), ×2, 18 cm⁻¹, 3.1 km/s, 6.2 ps, 2.0%; branch 4 at q = (0, 0, 1/5), ×2, 35 cm⁻¹, 4.0 km/s, 3.4 ps, 1.9%; branch 2 at q = (1/9, 1/9, 1/5), ×2, 26 cm⁻¹, 2.5 km/s, 8.3 ps, 1.6%. The modes nearest Γ also stand for the longer waves that the mesh misses, so their shares, and those of the lowest frequencies, depend on the mesh. The four-phonon rates are sampled at random, so the lifetime and share of a mode that is scattered mostly that way can be far off.", "It would be 18% higher without four-phonon scattering, the same with one isotope of each element, and the same by relaxation times, which treat every collision as resisting the flow. Tunnelling between modes gives 65% of it, or 0.71 W/(m K), which is left out of the shares of the heat above. Our own correction for the longest sound waves, which phono3py's mesh samples poorly, gives 4% of the conductivity. In grains of 100 nm, whose walls scatter every phonon, it is 1.07 W/(m K), or 98% as much. That includes 0.71 W/(m K) of tunnelling, which was calculated again with the walls' scattering added to the modes' widths. Of the heat in those grains, tunnelling aside, half is carried below 114 cm⁻¹ and nine tenths below 406, and the lowest three branches carry 28%. With tunnelling, the conductivity within such a grain is 1.12 W/(m K) along a, 0.99 along b and 1.11 along c. Tunnelling isn't calculated again for the mean values without four-phonon scattering and with one isotope of each element, but is held at 0.71 W/(m K).", "By the fitted force constants, the lowest optical mode at Γ is 33 cm⁻¹, moving the atoms mostly along a, with 90% of its kinetic energy on Pb (64% on Pb1 and 20% on Pb3); and the lowest mode of the waves that double the cell, at q = (0, 0, 1/2), is 22 cm⁻¹, moving the atoms mostly along a, with 84% of its kinetic energy on Pb (43% on Pb1 and 23% on Pb2) and 11% on Zr. Under 40 cm⁻¹ the fit can be off by tens of cm⁻¹, and can hide a weak instability. A mode can be low because its atoms are heavy, so these shares needn't show which atom is held most loosely.", "At 300 K its phonons are strongly damped. Heat then also shifts their frequencies, which is left out, and can change the value by a third or more.", "A separate calculation of its harmonic spectrum, by frozen waves, found no imaginary mode at its own wavevectors."]}, "run_times": {"this_property": ["Drawing of randomly displaced supercells: 5 s on 4 vCPUs (Intel Xeon).", "r²SCAN single point, 296 runs: from 9 s (100 atoms, 2 k-points) to 32 s (100 atoms, 6 k-points) on 16 vCPUs (AMD EPYC), summing to 74 min.", "r²SCAN single point, 4 runs (60 atoms, 3 k-points): 18 to 20 s each on 4 vCPUs (AMD EPYC), summing to 74 s.", "r²SCAN DFPT permittivity and Born charges with their ground state (20 atoms, 32 k-points, further k-points of its own for the field's response): 74 s on 16 vCPUs (AMD EPYC).", "phono3py and FourPhonon, phonon Boltzmann transport with three-phonon scattering and randomly sampled four-phonon processes, after a fit of force constants to given forces (20 atoms, 405 three-phonon q-points): 88 min on 16 vCPUs (Intel Xeon).", "Together these used 43 vCPU-hours."]}}